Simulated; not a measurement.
{"subject": "Diffusion of one Al adatom on Al(111) with Ta in a quarter of its top layer", "series": ["Adatoms on Al(111) with Ta in a quarter of its top layer, in which the adatom changes", "Al adatoms on Al(111), with a solute in a quarter of its top layer, in which the solute changes"], "substrate": "The cell has Al₆₀Ta₄ and one adatom, in 11.28 × 11.28 Å at 60°, and is 22.4 Å high. It was cut from the fcc crystal (a = 3.990 Å in r²SCAN+rVV10), with close-packed rows along x, and its lowest 32 atoms are held. The added element's arrangement is a chosen model, p(2×2), and wasn't compared with others, such as mixed, clustered or misfitted ones. The clean slab was relaxed in each semilocal method, also from one random shake, which found nothing lower by over 0.02 eV. No other reconstruction was tried, whatever the real face does.", "method": {"r²SCAN+rVV10": "Plane-wave PAW in the DFT code, with a cutoff of 450 eV (the middle of a smooth one), 3 × 3 k-points centred on Γ, Gaussian smearing of 0.15 eV extrapolated to zero, and a dipole correction. Spin is collinear, with a free moment. Each site and saddle is converged to 0.03 eV/Å on DFT's own forces, and each saddle's DFT curvature along its path is negative or nearly zero, unless a doubt says otherwise. Forces had an SCF tolerance of 1e-6 eV an atom, which is looser than the default. Each energy had the default, and the program's search for lower electronic states.", "PBEsol": "Converged in the same way at its own lattice constant (+0.6%), with a cutoff of 420 eV. Its points began at r²SCAN+rVV10's, and it had no search of its own for other sites or paths.", "RPBE": "Converged in the same way at its own lattice constant (+1.9%), with a cutoff of 420 eV. Its points began at r²SCAN+rVV10's, and it had no search of its own for other sites or paths.", "search": "The learned potential PET-MAD-S v1.6.0, corrected to this case's 29 r²SCAN+rVV10 points, proposed the structures. From 9 unlike places it found 2 sites and traced 4 paths between sites, and 6 exchanges with one surface atom, of which DFT followed the lowest if it came within about 0.6 eV of the hops. Every energy here is DFT's, but which sites a saddle joins, and the stability of each point in other directions, rest on that corrected potential.", "left_out": "The energies have no zero-point or thermal part, and no spin–orbit coupling. The cell is neutral, and the surface has no defects but those named."}, "known_errors": ["No measurement on a strained, capped, alloyed or partly covered metal was compared. Against 87 measured barriers on flat faces, mostly of metals, r²SCAN+rVV10's median error is 26% (0.08 eV), more often too high than too low, which misses our mark of 20%. Between cases that share an adatom or a substrate and differ by over 0.1 eV, it has the right order in 169 of 186 pairs, with a mean error of 47% of the mean difference. The measurements have errors too, and those of different laboratories sometimes differ severalfold. On the 67 that all three have, the median errors are 25% in r²SCAN+rVV10, 26% in PBEsol and 19% in RPBE.", "Against 26 measured adsorption energies of metal atoms, nearly all on metals, r²SCAN+rVV10's median error is 26% (0.53 eV; always guessing the measured median gives 15%), and it binds too strongly in 21. That misses our mark of 10%.", "A harder search from other starts, begun on another potential, was made for 24 random cases of this sort. It changed none of 31 barriers by over 0.03 eV, and 2 more had a value in only one of the searches. Rearranged structures are only met by chance, and it met one over 0.1 eV below the usual search's lowest in 1 of those cases. In one its lowest site was 1.6 eV (20%) higher.", "In 15 random cases on flat metals, two more layers with a finer k-mesh and more vacuum changed barriers by a mean of 0.01 eV (2% of their mean size) and at most 0.03 eV, and adsorption energies by a mean of 0.04 eV (1% or less of their mean size) and at most 0.14 eV. In 1 case the larger cell gave no barrier. In one more the two cells' lowest sites were unlike structures, 2.8 eV apart.", "In 11 random cases on flat metals, a wider cell changed barriers by a mean of 0.01 eV (3% of their mean size) and at most 0.07 eV, and adsorption energies by a mean of 0.04 eV (1% of their mean size) and at most 0.11 eV. In one more the two cells' lowest sites were unlike structures, 1.1 eV apart."], "meanings": "An adsorption energy is from the clean slab and the free atom, and is negative where the atom binds. A barrier for hopping is the highest saddle on the lowest route that was found from the adatom's lowest site to a copy of it, less that site's energy. A structure counts as rearranged, and not as a site, if an atom of the slab has left its place, or if the adatom lies over 2 Å below where it would touch the slab from above (by covalent radii). In an exchange the adatom takes a surface atom's place, and that atom becomes the adatom. Its barrier also counts from the lowest site.", "energies_eV": {"barrier for hopping, in the easiest direction": {"r²SCAN+rVV10": 0.365, "PBEsol": 0.366, "RPBE": 0.301}, "barrier for exchange with a surface atom": {"r²SCAN+rVV10": 0.546, "PBEsol": 0.452, "RPBE": 0.386}, "adsorption energy": {"r²SCAN+rVV10": -2.761, "PBEsol": -2.882, "RPBE": -2.321}}, "agreement_between_methods": ["The barrier for hopping spans 0.065 eV among these 3 methods, or 19% of their mean size.", "The adsorption energy spans 0.561 eV among these 3 methods, or 21% of their mean size.", "Of the easiest hop and exchange, the easiest hop is lower in r²SCAN+rVV10, PBEsol and RPBE.", "They agree on the sign of each energy that more than one of them gives."], "rates_per_second": {"about": "At 25, 100, 250 and 400 °C, for crossing one copy of that saddle from the site that its barrier counts from, by transition-state theory with no tunnelling or recrossing. Every method takes r²SCAN+rVV10's prefactors, which treat the adatom alone, on a held slab, as a quantum harmonic oscillator. The prefactors haven't been checked against measurements, and an error of 0.1 eV in a barrier changes a rate 49-fold at 25 °C and 5.6-fold at 400 °C.", "hopping, in the easiest direction": {"prefactor": "1.9e12, 1.9e12, 1.9e12, 1.9e12 (from vibrations of 1.8, 2.9 and 7.5 THz at the site, and 3.3 and 6.2 THz across the saddle)", "r²SCAN+rVV10": "1.3e6, 2.3e7, 5.8e8, 3.5e9", "PBEsol": "1.3e6, 2.2e7, 5.7e8, 3.5e9", "RPBE": "1.6e7, 1.7e8, 2.4e9, 1.1e10", "fastest_over_slowest": "13, 7.5, 4.2, 3.1"}, "exchange with a surface atom": {"prefactor": "1.9e12, 1.9e12, 1.9e12, 1.9e12 (assumed to be that for hopping in the easiest direction, so these rates may be tenfold off or more)", "r²SCAN+rVV10": "1.1e3, 8.1e4, 1.0e7, 1.6e8", "PBEsol": "4.4e4, 1.5e6, 8.4e7, 7.9e8", "RPBE": "5.8e5, 1.2e7, 3.6e8, 2.5e9", "fastest_over_slowest": "5.1e2, 1.4e2, 35, 16"}}, "routes_in_r²SCAN+rVV10": {"barrier for hopping, in the easiest direction": "Routes of this height span the whole plane. On the corrected potential one of them has 3 moves, of 1.2, 3.6 and 1.2 Å, and advances by (5.6, 0.0) Å.", "barrier for exchange with a surface atom": "On the corrected potential the Al atom that is pushed out ends 3.8 Å from where the adatom was."}, "sites_and_saddles_in_r²SCAN+rVV10": {"lowest site": {"place": "0.4 Å from an fcc hollow (above no atom of the second layer)", "nearest_neighbours_A": "1 Ta at 2.60", "height_over_the_clean_slab's_outermost_atom_A": 2.06, "most_displaced_atom_of_the_slab": "Ta, by 0.07 Å", "adatom's_Hirshfeld_moment_muB": 0.38, "cell's_moment_muB": 0.91, "change_in_the_work_function_eV": -0.01, "atoms_around_the_adatom_A": "Al 0.00 0.00 0.00; Ta 1.05 -0.61 -2.31; Al -1.82 -0.60 -2.12; Al -0.39 1.88 -2.12; Al -0.37 -3.05 -2.07; Al 2.46 1.85 -2.07"}, "saddle of the hop": {"energy_over_the_lowest_site_eV": 0.365, "place": "an fcc hollow (above no atom of the second layer)", "nearest_neighbours_A": "1 Al at 2.70, 2 Al at 2.74", "height_over_the_clean_slab's_outermost_atom_A": 2.04, "most_displaced_atom_of_the_slab": "Al, by 0.15 Å", "adatom's_Hirshfeld_moment_muB": 0.0, "change_in_the_work_function_eV": 0.01, "adatom's_rough_share_of_the_motion_along_the_path": 0.79, "atoms_around_the_adatom_A": "Al 0.00 0.00 0.00; Al 0.00 1.59 -2.18; Al 1.45 -0.95 -2.12; Al -1.45 -0.95 -2.12; Ta 2.82 1.52 -2.32; Ta -2.82 1.52 -2.32; Ta 0.00 -3.38 -2.33"}, "saddle of the exchange": {"energy_over_the_lowest_site_eV": 0.546, "nearest_neighbours_A": "1 Al at 2.52, 1 Ta at 2.58", "height_over_the_clean_slab's_outermost_atom_A": 1.56, "most_displaced_atom_of_the_slab": "Al, by 2.00 Å, with its neighbours 1 Al at 2.52, 1 Ta at 2.58 Å", "adatom's_Hirshfeld_moment_muB": 0.0, "change_in_the_work_function_eV": -0.02, "adatom's_rough_share_of_the_motion_along_the_path": 0.48, "atoms_around_the_adatom_A": "Al 0.00 0.00 0.00; Al -1.26 -2.18 0.00; Ta 0.88 1.52 -1.89; Al -1.95 1.31 -1.59; Al 2.12 -1.03 -1.58; Al -3.36 -1.15 -1.59; Al 0.69 -3.50 -1.58; Al -0.61 0.52 -3.96; Al 3.65 1.35 -1.54"}, "other site 1": {"energy_over_the_lowest_site_eV": 0.014, "place": "0.4 Å from an hcp hollow (above an atom of the second layer)", "nearest_neighbours_A": "1 Ta at 2.61", "height_over_the_clean_slab's_outermost_atom_A": 2.06, "most_displaced_atom_of_the_slab": "Al, by 0.08 Å", "adatom's_Hirshfeld_moment_muB": 0.36, "cell's_moment_muB": 0.81, "change_in_the_work_function_eV": -0.01, "atoms_around_the_adatom_A": "Al 0.00 0.00 0.00; Ta -1.11 0.50 -2.31; Al 1.77 0.51 -2.13; Al 0.32 -1.97 -2.10; Al 0.30 2.96 -2.09; Al -2.53 -1.94 -2.08"}}, "clean_surface": {"work_function_eV": {"r²SCAN+rVV10": 4.21, "PBEsol": 4.18, "RPBE": 4.0}, "top_layer's_d_band_centre_from_the_Fermi_level_eV": {"r²SCAN+rVV10": {"Ta": 0.43}}}, "free_atom": {"moment_muB": {"r²SCAN+rVV10": 1.0, "PBEsol": 1.0, "RPBE": 1.0}}, "run_times": ["r²SCAN+rVV10 relaxation of a bulk metal in the DFT code (1 atoms): 7 s on 8 vCPUs (AMD EPYC).", "r²SCAN+rVV10 relaxation of a clean slab (64 atoms): 125 s on 16 vCPUs (AMD EPYC).", "search for sites and paths on the learned potential PET-MAD-S v1.6.0 (65 atoms): 361 s on 8 vCPUs (AMD EPYC).", "r²SCAN+rVV10 single points that steer the search in the DFT code, 4 runs (65 atoms): 42 to 176 s each on 16 vCPUs (AMD EPYC, Intel Xeon).", "search for sites and paths on the learned potential PET-MAD-S v1.6.0, corrected to the DFT points so far, 4 runs (65 atoms): 531 to 793 s each on 8 vCPUs (AMD EPYC, Intel Xeon).", "r²SCAN+rVV10 points that settle a minimum, and its search for lower states, in the DFT code, 2 runs (65 atoms): 229 to 736 s each on 16 vCPUs (AMD EPYC).", "r²SCAN+rVV10 points that settle a saddle, and its search for lower states, in the DFT code, 2 runs (65 atoms): 247 to 423 s each on 16 vCPUs (AMD EPYC).", "r²SCAN+rVV10 single point of a clean slab, with the search for lower states, in the DFT code (64 atoms): 303 s on 16 vCPUs (Intel Xeon 6975P-C).", "r²SCAN+rVV10 states of a free atom in the DFT code (1 atoms): 222 s on 8 vCPUs (AMD EPYC).", "r²SCAN+rVV10 single points for the adatom's vibrations in the DFT code, 2 runs (65 atoms): 92 to 269 s each on 16 vCPUs (AMD EPYC).", "PBEsol relaxation of a bulk metal in the DFT code (1 atoms): 5 s on 8 vCPUs (AMD EPYC).", "PBEsol relaxation of a clean slab, 2 runs (64 atoms): 27 to 168 s each on 16 vCPUs (AMD EPYC, Intel Xeon).", "PBEsol single point of a clean slab, with the search for lower states, in the DFT code (64 atoms): 78 s on 16 vCPUs (AMD EPYC).", "PBEsol states of a free atom in the DFT code (1 atoms): 65 s on 8 vCPUs (AMD EPYC).", "PBEsol points that settle a minimum, and its search for lower states, in the DFT code, 2 runs (65 atoms): 156 to 208 s each on 16 vCPUs (Intel Xeon).", "PBEsol points that settle a saddle, and its search for lower states, in the DFT code, 2 runs (65 atoms): 167 to 422 s each on 16 vCPUs (AMD EPYC, Intel Xeon).", "RPBE relaxation of a bulk metal in the DFT code (1 atoms): 6 s on 8 vCPUs (AMD EPYC).", "RPBE relaxation of a clean slab, 2 runs (64 atoms): 23 to 104 s each on 16 vCPUs (AMD EPYC, Intel Xeon).", "RPBE single point of a clean slab, with the search for lower states, in the DFT code (64 atoms): 120 s on 16 vCPUs (AMD EPYC).", "RPBE states of a free atom in the DFT code (1 atoms): 41 s on 8 vCPUs (AMD EPYC).", "RPBE points that settle a minimum, and its search for lower states, in the DFT code, 2 runs (65 atoms): 169 to 481 s each on 16 vCPUs (AMD EPYC, Intel Xeon).", "RPBE points that settle a saddle, and its search for lower states, in the DFT code, 2 runs (65 atoms): 191 to 239 s each on 16 vCPUs (AMD EPYC, Intel Xeon)."]}